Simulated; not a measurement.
{"material": "amorphous Dy₀.₇Mg₀.₃O₁.₃₅ on GaN", "family": "amorphous insulators on GaN and silicon carbide", "design": {"channel": "GaN", "host": "Dy", "guest": "Mg", "share": 0.3, "nitrogen": 0}, "what": "one periodic stack of amorphous Dy₀.₇Mg₀.₃O₁.₃₅ and GaN(0001), with two interfaces", "formula": "Dy32Ga120Mg14H18N120O71", "method": "Quenched from the melt with the learned potential PET-MAD, and partly relaxed in r²SCAN (our DFT code) with the channel's inner planes held. The barriers use this stack's line-up, HSE06 edges for the channel, and dielectric-dependent PBE0 edges for the vibrating glass. The channel is two mirrored halves, whose backs are capped with hydrogen and face each other across a gap.", "check_against_measurements": {"summary": "Barriers for holes were compared with 18 photoemission values from three groups, mostly of simple oxides on GaN. A change of insulator within one group's values was 0.63 eV off, against 1.03 eV for predicting no change, but among the metal oxides alone it was hardly better than predicting no change. Barriers for electrons failed the same check (1.6 eV off, no better than no change), and oxynitrides, the interface's own dipole and the other properties are unchecked.", "properties": {"barrier for holes": {"bar": "missed, with an error in a change of 0.63 eV, where 0.5 was allowed and predicting no change gives 1.03", "least_change_taken_as_resolved": "0.65 eV"}}, "failed": {"barrier for electrons": "an error in a change of 1.63 eV, against a bar of 0.50 and 1.60 for predicting no change"}}, "known_limit": "Against 12 measured cases on GaN and SiC, ten of this method's conduction edges were within about 0.8 eV, as often high as low. MgO's was about 3 eV too low, and that of an oxide of Al and Ti 1.5 eV too high. So a change in the barrier for electrons between insulators was no better than predicting none. Where our DFT code holds a lanthanide's 4f shell in the core, it uses pslibrary's PAW files with an added f projector. That projector was set by agreement with VASP, so a repeat in VASP isn't wholly independent.", "caveats": ["The learned potential treated Dy as Y. DFT has Dy with its 4f shell in the core, so the edges leave out any 4f levels.", "By our own rule, a cell is partly crystallised if its cations' strongest Bragg peak is over half a perfect crystal's. Glassy ones have 0.15 to 0.4 of it, and some lie between.", "The hybrid's gaps of these glasses can miss those of real films by about 2 eV either way. Silica's is 9.9 eV against a measured 8.9 (Afanas'ev and Stesmans, 2000), and MgO's barriers on GaN are 2.3 eV for holes and 0.1 for electrons, against a measured 1.2 and 2.8 (Supardan and colleagues, 2019)."], "quench_ps": 13.8, "partly_crystallised": false, "strongest_bragg_peak_of_the_cations": 0.244, "barriers_ev": {"electrons": 1.821, "holes": 0.602}, "r2scan_gap_at_one_k_point_ev": 1.961, "largest_force_left_ev_angstrom": 0.126, "structure_from_learned_potential": {"lattice_angstrom": [[9.567, 5.524, 0.0], [-9.567, 5.524, 0.0], [0.0, 0.0, 46.612]], "sites_fractional": [["Ga", 0.997, 0.5001, 0.6037], ["Ga", 0.166, 0.8388, 0.6015], ["Ga", 0.9996, 0.003, 0.6026], ["Ga", 0.1571, 0.3316, 0.6017], ["Ga", 0.3303, 0.6654, 0.5939], ["Ga", 0.3318, 0.1684, 0.6], ["Ga", 0.4935, 0.4976, 0.6023], ["Ga", 0.667, 0.8346, 0.5945], ["Ga", 0.4965, 0.007, 0.6026], ["Ga", 0.6648, 0.3386, 0.6057], ["Ga", 0.8331, 0.6668, 0.6037], ["Ga", 0.8303, 0.1726, 0.605], ["N", 0.1652, 0.6693, 0.5882], ["N", 0.3316, 0.0006, 0.587], ["N", 0.1626, 0.1672, 0.5874], ["N", 0.3287, 0.4984, 0.5874], ["N", 0.4988, 0.8362, 0.5887], ["N", 0.5018, 0.3378, 0.5879], ["N", 0.6637, 0.6656, 0.5888], ["N", 0.8312, 0.0049, 0.5888], ["N", 0.6648, 0.1712, 0.5896], ["N", 0.8308, 0.5018, 0.5891], ["N", 0.9962, 0.834, 0.5885], ["N", 0.9932, 0.3331, 0.588], ["Ga", 0.1635, 0.6664, 0.5456], ["Ga", 0.3331, 0.0003, 0.5458], ["Ga", 0.1663, 0.1665, 0.5461], ["Ga", 0.3326, 0.4972, 0.5452], ["Ga", 0.5, 0.8356, 0.5447], ["Ga", 0.5016, 0.3336, 0.5465], ["Ga", 0.6669, 0.6642, 0.5458], ["Ga", 0.8361, 0.0038, 0.5459], ["Ga", 0.6675, 0.1689, 0.5474], ["Ga", 0.8322, 0.4993, 0.5472], ["Ga", 0.9991, 0.8333, 0.5466], ["Ga", 0.9987, 0.3332, 0.5466], ["N", 0.0, 0.5, 0.5325], ["N", 0.1667, 0.8333, 0.5325], ["N", 0.0, 0.0, 0.5325], ["N", 0.1667, 0.3333, 0.5325], ["N", 0.3333, 0.6667, 0.5325], ["N", 0.3333, 0.1667, 0.5325], ["N", 0.5, 0.5, 0.5325], ["N", 0.6667, 0.8333, 0.5325], ["N", 0.5, 0.0, 0.5325], ["N", 0.6667, 0.3333, 0.5325], ["N", 0.8333, 0.6667, 0.5325], ["N", 0.8333, 0.1667, 0.5325], ["Ga", 0.0, 0.5, 0.4905], ["Ga", 0.1667, 0.8333, 0.4905], ["Ga", 0.0, 0.0, 0.4905], ["Ga", 0.1667, 0.3333, 0.4905], ["Ga", 0.3333, 0.6667, 0.4905], ["Ga", 0.3333, 0.1667, 0.4905], ["Ga", 0.5, 0.5, 0.4905], ["Ga", 0.6667, 0.8333, 0.4905], ["Ga", 0.5, 0.0, 0.4905], ["Ga", 0.6667, 0.3333, 0.4905], ["Ga", 0.8333, 0.6667, 0.4905], ["Ga", 0.8333, 0.1667, 0.4905], ["N", 0.1667, 0.6667, 0.4768], ["N", 0.3333, 1.0, 0.4768], ["N", 0.1667, 0.1667, 0.4768], ["N", 0.3333, 0.5, 0.4768], ["N", 0.5, 0.8333, 0.4768], ["N", 0.5, 0.3333, 0.4768], ["N", 0.6667, 0.6667, 0.4768], ["N", 0.8333, 1.0, 0.4768], ["N", 0.6667, 0.1667, 0.4768], ["N", 0.8333, 0.5, 0.4768], ["N", 0.0, 0.8333, 0.4768], ["N", 1.0, 0.3333, 0.4768], ["Ga", 0.1667, 0.6667, 0.4348], ["Ga", 0.3333, 1.0, 0.4348], ["Ga", 0.1667, 0.1667, 0.4348], ["Ga", 0.3333, 0.5, 0.4348], ["Ga", 0.5, 0.8333, 0.4348], ["Ga", 0.5, 0.3333, 0.4348], ["Ga", 0.6667, 0.6667, 0.4348], ["Ga", 0.8333, 1.0, 0.4348], ["Ga", 0.6667, 0.1667, 0.4348], ["Ga", 0.8333, 0.5, 0.4348], ["Ga", 0.0, 0.8333, 0.4348], ["Ga", 1.0, 0.3333, 0.4348], ["N", 0.0, 0.5, 0.421], ["N", 0.1667, 0.8333, 0.421], ["N", 0.0, 0.0, 0.421], ["N", 0.1667, 0.3333, 0.421], ["N", 0.3333, 0.6667, 0.421], ["N", 0.3333, 0.1667, 0.421], ["N", 0.5, 0.5, 0.421], ["N", 0.6667, 0.8333, 0.421], ["N", 0.5, 0.0, 0.421], ["N", 0.6667, 0.3333, 0.421], ["N", 0.8333, 0.6667, 0.421], ["N", 0.8333, 0.1667, 0.421], ["Ga", 0.0, 0.5, 0.3791], ["Ga", 0.1667, 0.8333, 0.3791], ["Ga", 0.0, 0.0, 0.3791], ["Ga", 0.1667, 0.3333, 0.3791], ["Ga", 0.3333, 0.6667, 0.3791], ["Ga", 0.3333, 0.1667, 0.3791], ["Ga", 0.5, 0.5, 0.3791], ["Ga", 0.6667, 0.8333, 0.3791], ["Ga", 0.5, 0.0, 0.3791], ["Ga", 0.6667, 0.3333, 0.3791], ["Ga", 0.8333, 0.6667, 0.3791], ["Ga", 0.8333, 0.1667, 0.3791], ["N", 0.1667, 0.6667, 0.3653], ["N", 0.3333, 1.0, 0.3653], ["N", 0.1667, 0.1667, 0.3653], ["N", 0.3333, 0.5, 0.3653], ["N", 0.5, 0.8333, 0.3653], ["N", 0.5, 0.3333, 0.3653], ["N", 0.6667, 0.6667, 0.3653], ["N", 0.8333, 1.0, 0.3653], ["N", 0.6667, 0.1667, 0.3653], ["N", 0.8333, 0.5, 0.3653], ["N", 0.0, 0.8333, 0.3653], ["N", 1.0, 0.3333, 0.3653], ["H", 0.3333, 1.0, 0.3434], ["H", 0.1667, 0.1667, 0.3434], ["H", 0.3333, 0.5, 0.3434], ["H", 0.5, 0.8333, 0.3434], ["H", 0.6667, 0.6667, 0.3434], ["H", 0.6667, 0.1667, 0.3434], ["H", 0.8333, 0.5, 0.3434], ["H", 0.0, 0.8333, 0.3434], ["H", 1.0, 0.3333, 0.3434], ["Ga", 0.0006, 0.4973, 0.0005], ["Ga", 0.1672, 0.8333, 0.9987], ["Ga", 0.9957, 0.0026, 0.999], ["Ga", 0.1704, 0.3323, 0.9993], ["Ga", 0.3324, 0.6659, 0.0086], ["Ga", 0.3314, 0.1592, 0.9947], ["Ga", 0.5016, 0.4976, 0.998], ["Ga", 0.6607, 0.8213, 0.0034], ["Ga", 0.507, 0.0036, 0.0001], ["Ga", 0.6672, 0.335, 0.0013], ["Ga", 0.8359, 0.6638, 0.9976], ["Ga", 0.8391, 0.1737, 0.0017], ["N", 0.1662, 0.6682, 0.0143], ["N", 0.3355, 0.9978, 0.0123], ["N", 0.1677, 0.1634, 0.0124], ["N", 0.3373, 0.5006, 0.0139], ["N", 0.4987, 0.834, 0.0153], ["N", 0.4942, 0.3279, 0.0125], ["N", 0.6689, 0.6583, 0.0142], ["N", 0.8274, 0.9979, 0.0138], ["N", 0.6698, 0.1692, 0.0147], ["N", 0.8363, 0.5012, 0.0141], ["N", 0.0002, 0.8345, 0.0122], ["N", 0.0067, 0.3347, 0.0149], ["Ga", 0.1645, 0.6672, 0.0567], ["Ga", 0.3333, 0.0006, 0.0546], ["Ga", 0.1675, 0.1656, 0.0546], ["Ga", 0.3341, 0.4976, 0.0564], ["Ga", 0.5013, 0.8357, 0.0573], ["Ga", 0.4983, 0.3317, 0.0547], ["Ga", 0.6673, 0.6641, 0.0557], ["Ga", 0.8337, 0.0005, 0.0558], ["Ga", 0.6673, 0.1674, 0.0561], ["Ga", 0.8336, 0.5008, 0.0556], ["Ga", 0.9993, 0.8332, 0.0547], ["Ga", 0.0014, 0.3337, 0.0561], ["N", 0.0, 0.5, 0.0694], ["N", 0.1667, 0.8333, 0.0694], ["N", 0.0, 0.0, 0.0694], ["N", 0.1667, 0.3333, 0.0694], ["N", 0.3333, 0.6667, 0.0694], ["N", 0.3333, 0.1667, 0.0694], ["N", 0.5, 0.5, 0.0694], ["N", 0.6667, 0.8333, 0.0694], ["N", 0.5, 0.0, 0.0694], ["N", 0.6667, 0.3333, 0.0694], ["N", 0.8333, 0.6667, 0.0694], ["N", 0.8333, 0.1667, 0.0694], ["Ga", 0.0, 0.5, 0.1114], ["Ga", 0.1667, 0.8333, 0.1114], ["Ga", 0.0, 0.0, 0.1114], ["Ga", 0.1667, 0.3333, 0.1114], ["Ga", 0.3333, 0.6667, 0.1114], ["Ga", 0.3333, 0.1667, 0.1114], ["Ga", 0.5, 0.5, 0.1114], ["Ga", 0.6667, 0.8333, 0.1114], ["Ga", 0.5, 0.0, 0.1114], ["Ga", 0.6667, 0.3333, 0.1114], ["Ga", 0.8333, 0.6667, 0.1114], ["Ga", 0.8333, 0.1667, 0.1114], ["N", 0.1667, 0.6667, 0.1252], ["N", 0.3333, 1.0, 0.1252], ["N", 0.1667, 0.1667, 0.1252], ["N", 0.3333, 0.5, 0.1252], ["N", 0.5, 0.8333, 0.1252], ["N", 0.5, 0.3333, 0.1252], ["N", 0.6667, 0.6667, 0.1252], ["N", 0.8333, 1.0, 0.1252], ["N", 0.6667, 0.1667, 0.1252], ["N", 0.8333, 0.5, 0.1252], ["N", 0.0, 0.8333, 0.1252], ["N", 1.0, 0.3333, 0.1252], ["Ga", 0.1667, 0.6667, 0.1672], ["Ga", 0.3333, 1.0, 0.1672], ["Ga", 0.1667, 0.1667, 0.1672], ["Ga", 0.3333, 0.5, 0.1672], ["Ga", 0.5, 0.8333, 0.1672], ["Ga", 0.5, 0.3333, 0.1672], ["Ga", 0.6667, 0.6667, 0.1672], ["Ga", 0.8333, 1.0, 0.1672], ["Ga", 0.6667, 0.1667, 0.1672], ["Ga", 0.8333, 0.5, 0.1672], ["Ga", 0.0, 0.8333, 0.1672], ["Ga", 1.0, 0.3333, 0.1672], ["N", 0.0, 0.5, 0.1809], ["N", 0.1667, 0.8333, 0.1809], ["N", 0.0, 0.0, 0.1809], ["N", 0.1667, 0.3333, 0.1809], ["N", 0.3333, 0.6667, 0.1809], ["N", 0.3333, 0.1667, 0.1809], ["N", 0.5, 0.5, 0.1809], ["N", 0.6667, 0.8333, 0.1809], ["N", 0.5, 0.0, 0.1809], ["N", 0.6667, 0.3333, 0.1809], ["N", 0.8333, 0.6667, 0.1809], ["N", 0.8333, 0.1667, 0.1809], ["Ga", 0.0, 0.5, 0.2229], ["Ga", 0.1667, 0.8333, 0.2229], ["Ga", 0.0, 0.0, 0.2229], ["Ga", 0.1667, 0.3333, 0.2229], ["Ga", 0.3333, 0.6667, 0.2229], ["Ga", 0.3333, 0.1667, 0.2229], ["Ga", 0.5, 0.5, 0.2229], ["Ga", 0.6667, 0.8333, 0.2229], ["Ga", 0.5, 0.0, 0.2229], ["Ga", 0.6667, 0.3333, 0.2229], ["Ga", 0.8333, 0.6667, 0.2229], ["Ga", 0.8333, 0.1667, 0.2229], ["N", 0.1667, 0.6667, 0.2366], ["N", 0.3333, 1.0, 0.2366], ["N", 0.1667, 0.1667, 0.2366], ["N", 0.3333, 0.5, 0.2366], ["N", 0.5, 0.8333, 0.2366], ["N", 0.5, 0.3333, 0.2366], ["N", 0.6667, 0.6667, 0.2366], ["N", 0.8333, 1.0, 0.2366], ["N", 0.6667, 0.1667, 0.2366], ["N", 0.8333, 0.5, 0.2366], ["N", 0.0, 0.8333, 0.2366], ["N", 1.0, 0.3333, 0.2366], ["H", 0.3333, 1.0, 0.2585], ["H", 0.1667, 0.1667, 0.2585], ["H", 0.3333, 0.5, 0.2585], ["H", 0.5, 0.8333, 0.2585], ["H", 0.6667, 0.6667, 0.2585], ["H", 0.6667, 0.1667, 0.2585], ["H", 0.8333, 0.5, 0.2585], ["H", 0.0, 0.8333, 0.2585], ["H", 1.0, 0.3333, 0.2585], ["Dy", 0.0066, 0.1659, 0.671], ["Mg", 0.0864, 0.2529, 0.7792], ["Mg", 0.0327, 0.926, 0.825], ["O", 0.3697, 0.156, 0.7492], ["Dy", 0.3134, 0.3089, 0.9281], ["O", 0.8591, 0.8871, 0.8478], ["Mg", 0.4799, 0.6791, 0.7056], ["Dy", 0.5114, 0.2438, 0.8618], ["Dy", 0.391, 0.9429, 0.7449], ["Mg", 0.6279, 0.858, 0.7761], ["O", 0.9558, 0.9896, 0.9599], ["O", 0.0553, 0.1089, 0.8074], ["O", 0.5023, 0.3405, 0.6988], ["O", 0.458, 0.7658, 0.8543], ["O", 0.9131, 0.2649, 0.7755], ["O", 0.2435, 0.485, 0.8469], ["Dy", 0.0286, 0.9487, 0.7548], ["O", 0.4291, 0.013, 0.8764], ["O", 0.8224, 0.5169, 0.9006], ["O", 0.023, 0.4989, 0.9624], ["O", 0.8524, 0.1934, 0.9618], ["O", 0.4718, 0.4924, 0.6412], ["O", 0.8222, 0.1663, 0.6448], ["O", 0.2927, 0.3741, 0.7754], ["Mg", 0.9382, 0.4414, 0.7606], ["O", 0.8952, 0.5135, 0.7942], ["Dy", 0.1092, 0.7196, 0.7942], ["O", 0.631, 0.1274, 0.7547], ["Dy", 0.1824, 0.8791, 0.8691], ["O", 0.9788, 0.3094, 0.7025], ["O", 0.6218, 0.7875, 0.9655], ["O", 0.4775, 0.7754, 0.6714], ["O", 0.4981, 0.497, 0.9584], ["Dy", 0.6403, 0.9971, 0.6722], ["Dy", 0.292, 0.2913, 0.7264], ["O", 0.5484, 0.6628, 0.793], ["Dy", 0.1705, 0.262, 0.8504], ["O", 0.9499, 0.8002, 0.7905], ["Dy", 0.7158, 0.238, 0.8015], ["O", 0.9956, 0.7193, 0.8453], ["Mg", 0.0328, 0.3479, 0.9429], ["Dy", 0.3541, 0.9396, 0.9325], ["O", 0.6629, 0.1857, 0.6944], ["Dy", 0.622, 0.3039, 0.7336], ["O", 0.0017, 0.5032, 0.6417], ["O", 0.4935, 0.1424, 0.8148], ["O", 0.115, 0.6433, 0.695], ["Dy", 0.4597, 0.1539, 0.6712], ["O", 0.5386, 0.018, 0.9609], ["O", 0.3519, 0.792, 0.7867], ["Dy", 0.6593, 0.4752, 0.9331], ["Dy", 0.4709, 0.5772, 0.8356], ["Dy", 0.5917, 0.9296, 0.885], ["O", 0.641, 0.6589, 0.7023], ["Dy", 0.8687, 0.3126, 0.8792], ["O", 0.6619, 0.5645, 0.8407], ["Dy", 0.8603, 0.3759, 0.6739], ["O", 0.8138, 0.0007, 0.6959], ["O", 0.4859, 0.0011, 0.6416], ["O", 0.1851, 0.341, 0.9607], ["O", 0.461, 0.8111, 0.9193], ["O", 0.3165, 0.5071, 0.7193], ["Dy", 0.7533, 0.5965, 0.7984], ["O", 0.344, 0.1809, 0.6382], ["Dy", 0.6352, 0.5265, 0.6695], ["Dy", 0.3469, 0.601, 0.7651], ["O", 0.3904, 0.3307, 0.8369], ["O", 0.6779, 0.3431, 0.9621], ["Dy", 0.2762, 0.6034, 0.8874], ["O", 0.6728, 0.0058, 0.8094], ["Mg", 0.4943, 0.6615, 0.9371], ["O", 0.7289, 0.1414, 0.9081], ["O", 0.1366, 0.2268, 0.899], ["O", 0.3715, 0.9577, 0.698], ["Dy", 0.7589, 0.975, 0.9451], ["O", 0.2074, 0.755, 0.9033], ["O", 0.6159, 0.3849, 0.7781], ["O", 0.15, 0.322, 0.6401], ["O", 0.0039, 0.841, 0.9039], ["O", 0.0542, 0.4544, 0.906], ["O", 0.1589, 0.824, 0.9585], ["Mg", 0.1348, 0.4962, 0.7143], ["O", 0.8527, 0.6639, 0.9575], ["Mg", 0.6884, 0.1956, 0.9452], ["O", 0.6654, 0.3497, 0.6459], ["Dy", 0.9674, 0.0156, 0.8873], ["O", 0.722, 0.2971, 0.8475], ["Dy", 0.288, 0.7836, 0.6687], ["O", 0.8045, 0.9232, 0.7542], ["O", 0.8462, 0.4724, 0.7254], ["Dy", 0.4012, 0.2548, 0.7926], ["Mg", 0.0008, 0.8568, 0.9457], ["O", 0.9798, 0.9911, 0.6417], ["O", 0.1459, 0.0481, 0.8593], ["O", 0.4952, 0.7979, 0.7399], ["O", 0.1661, 0.8431, 0.6407], ["Dy", 0.0158, 0.6188, 0.9272], ["Dy", 0.8391, 0.1307, 0.7361], ["O", 0.2297, 0.8977, 0.8225], ["Mg", 0.7801, 0.8307, 0.7166], ["O", 0.9286, 0.175, 0.8568], ["Dy", 0.4407, 0.924, 0.8234], ["O", 0.1551, 0.836, 0.7524], ["Mg", 0.309, 0.319, 0.6553], ["O", 0.2035, 0.1923, 0.6868], ["O", 0.9563, 0.8218, 0.7127], ["O", 0.8239, 0.6722, 0.6435], ["O", 0.4003, 0.5283, 0.9065], ["O", 0.4997, 0.3144, 0.9051], ["O", 0.0687, 0.1587, 0.7425], ["Dy", 0.8286, 0.6852, 0.8707], ["O", 0.75, 0.8839, 0.9043], ["Dy", 0.0003, 0.8387, 0.6653], ["Mg", 0.8556, 0.0376, 0.8248], ["Mg", 0.0194, 0.6832, 0.7248], ["O", 0.1325, 0.5615, 0.755], ["O", 0.3235, 0.1332, 0.9554]]}, "structure_after_r2scan": {"lattice_angstrom": [[9.567, 5.524, 0.0], [-9.567, 5.524, 0.0], [0.0, 0.0, 46.612]], "sites_fractional": [["Ga", 0.9971, 0.4991, 0.6041], ["Ga", 0.1669, 0.8384, 0.6018], ["Ga", 0.9997, 0.0018, 0.6024], ["Ga", 0.1577, 0.3305, 0.6022], ["Ga", 0.3313, 0.6647, 0.5948], ["Ga", 0.3328, 0.1678, 0.6002], ["Ga", 0.4943, 0.4963, 0.6025], ["Ga", 0.6671, 0.8337, 0.5956], ["Ga", 0.498, 0.007, 0.6025], ["Ga", 0.6657, 0.3368, 0.6055], ["Ga", 0.8339, 0.666, 0.6034], ["Ga", 0.8304, 0.1715, 0.6055], ["N", 0.1659, 0.6686, 0.5884], ["N", 0.3322, 0.0002, 0.587], ["N", 0.1635, 0.1665, 0.5875], ["N", 0.3295, 0.4976, 0.5877], ["N", 0.4994, 0.8356, 0.5884], ["N", 0.5027, 0.3369, 0.5878], ["N", 0.6642, 0.665, 0.5889], ["N", 0.8313, 0.0039, 0.5889], ["N", 0.6664, 0.1708, 0.5893], ["N", 0.8315, 0.5009, 0.589], ["N", 0.9972, 0.8333, 0.5883], ["N", 0.994, 0.3323, 0.5883], ["Ga", 0.1637, 0.6664, 0.5459], ["Ga", 0.3331, 0.0002, 0.546], ["Ga", 0.1664, 0.1666, 0.5463], ["Ga", 0.3326, 0.4972, 0.5456], ["Ga", 0.5001, 0.8356, 0.545], ["Ga", 0.5017, 0.3335, 0.5466], ["Ga", 0.6669, 0.6644, 0.5461], ["Ga", 0.8356, 0.0036, 0.5463], ["Ga", 0.6679, 0.1689, 0.5475], ["Ga", 0.8323, 0.4991, 0.5474], ["Ga", 0.9993, 0.8332, 0.5467], ["Ga", 0.9987, 0.333, 0.547], ["N", 0.0, 0.5, 0.5325], ["N", 0.1667, 0.8333, 0.5325], ["N", 0.0, 0.0, 0.5325], ["N", 0.1667, 0.3333, 0.5325], ["N", 0.3333, 0.6667, 0.5325], ["N", 0.3333, 0.1667, 0.5325], ["N", 0.5, 0.5, 0.5325], ["N", 0.6667, 0.8333, 0.5325], ["N", 0.5, 0.0, 0.5325], ["N", 0.6667, 0.3333, 0.5325], ["N", 0.8333, 0.6667, 0.5325], ["N", 0.8333, 0.1667, 0.5325], ["Ga", 0.0, 0.5, 0.4905], ["Ga", 0.1667, 0.8333, 0.4905], ["Ga", 0.0, 0.0, 0.4905], ["Ga", 0.1667, 0.3333, 0.4905], ["Ga", 0.3333, 0.6667, 0.4905], ["Ga", 0.3333, 0.1667, 0.4905], ["Ga", 0.5, 0.5, 0.4905], ["Ga", 0.6667, 0.8333, 0.4905], ["Ga", 0.5, 0.0, 0.4905], ["Ga", 0.6667, 0.3333, 0.4905], ["Ga", 0.8333, 0.6667, 0.4905], ["Ga", 0.8333, 0.1667, 0.4905], ["N", 0.1667, 0.6667, 0.4768], ["N", 0.3333, 1.0, 0.4768], ["N", 0.1667, 0.1667, 0.4768], ["N", 0.3333, 0.5, 0.4768], ["N", 0.5, 0.8333, 0.4768], ["N", 0.5, 0.3333, 0.4768], ["N", 0.6667, 0.6667, 0.4768], ["N", 0.8333, 1.0, 0.4768], ["N", 0.6667, 0.1667, 0.4768], ["N", 0.8333, 0.5, 0.4768], ["N", 0.0, 0.8333, 0.4768], ["N", 1.0, 0.3333, 0.4768], ["Ga", 0.1667, 0.6667, 0.4348], ["Ga", 0.3333, 1.0, 0.4348], ["Ga", 0.1667, 0.1667, 0.4348], ["Ga", 0.3333, 0.5, 0.4348], ["Ga", 0.5, 0.8333, 0.4348], ["Ga", 0.5, 0.3333, 0.4348], ["Ga", 0.6667, 0.6667, 0.4348], ["Ga", 0.8333, 1.0, 0.4348], ["Ga", 0.6667, 0.1667, 0.4348], ["Ga", 0.8333, 0.5, 0.4348], ["Ga", 0.0, 0.8333, 0.4348], ["Ga", 1.0, 0.3333, 0.4348], ["N", 0.0, 0.5, 0.421], ["N", 0.1667, 0.8333, 0.421], ["N", 0.0, 0.0, 0.421], ["N", 0.1667, 0.3333, 0.421], ["N", 0.3333, 0.6667, 0.421], ["N", 0.3333, 0.1667, 0.421], ["N", 0.5, 0.5, 0.421], ["N", 0.6667, 0.8333, 0.421], ["N", 0.5, 0.0, 0.421], ["N", 0.6667, 0.3333, 0.421], ["N", 0.8333, 0.6667, 0.421], ["N", 0.8333, 0.1667, 0.421], ["Ga", 0.0, 0.5, 0.3791], ["Ga", 0.1667, 0.8333, 0.3791], ["Ga", 0.0, 0.0, 0.3791], ["Ga", 0.1667, 0.3333, 0.3791], ["Ga", 0.3333, 0.6667, 0.3791], ["Ga", 0.3333, 0.1667, 0.3791], ["Ga", 0.5, 0.5, 0.3791], ["Ga", 0.6667, 0.8333, 0.3791], ["Ga", 0.5, 0.0, 0.3791], ["Ga", 0.6667, 0.3333, 0.3791], ["Ga", 0.8333, 0.6667, 0.3791], ["Ga", 0.8333, 0.1667, 0.3791], ["N", 0.1667, 0.6667, 0.3653], ["N", 0.3333, 1.0, 0.3653], ["N", 0.1667, 0.1667, 0.3653], ["N", 0.3333, 0.5, 0.3653], ["N", 0.5, 0.8333, 0.3653], ["N", 0.5, 0.3333, 0.3653], ["N", 0.6667, 0.6667, 0.3653], ["N", 0.8333, 1.0, 0.3653], ["N", 0.6667, 0.1667, 0.3653], ["N", 0.8333, 0.5, 0.3653], ["N", 0.0, 0.8333, 0.3653], ["N", 1.0, 0.3333, 0.3653], ["H", 0.3333, 1.0, 0.3434], ["H", 0.1667, 0.1667, 0.3434], ["H", 0.3333, 0.5, 0.3434], ["H", 0.5, 0.8333, 0.3434], ["H", 0.6667, 0.6667, 0.3434], ["H", 0.6667, 0.1667, 0.3434], ["H", 0.8333, 0.5, 0.3434], ["H", 0.0, 0.8333, 0.3434], ["H", 1.0, 0.3333, 0.3434], ["Ga", 0.0013, 0.4981, 0.0006], ["Ga", 0.1698, 0.8342, 0.9979], ["Ga", 0.9971, 0.003, 0.9989], ["Ga", 0.1704, 0.332, 0.999], ["Ga", 0.333, 0.6663, 0.0081], ["Ga", 0.3321, 0.1607, 0.9952], ["Ga", 0.5028, 0.4981, 0.9984], ["Ga", 0.6607, 0.8218, 0.0034], ["Ga", 0.5059, 0.0034, 0.9994], ["Ga", 0.6683, 0.3342, 0.0012], ["Ga", 0.8369, 0.6642, 0.9977], ["Ga", 0.8388, 0.1733, 0.0015], ["N", 0.1669, 0.6688, 0.0143], ["N", 0.3361, 0.9985, 0.0124], ["N", 0.1678, 0.1641, 0.0127], ["N", 0.3374, 0.5005, 0.0137], ["N", 0.499, 0.8348, 0.0153], ["N", 0.4966, 0.329, 0.0127], ["N", 0.67, 0.6594, 0.0143], ["N", 0.8285, 0.9981, 0.0137], ["N", 0.6696, 0.1682, 0.0145], ["N", 0.8365, 0.501, 0.0141], ["N", 0.0021, 0.8351, 0.012], ["N", 0.0067, 0.3348, 0.0148], ["Ga", 0.1646, 0.6675, 0.0564], ["Ga", 0.3335, 0.0005, 0.0544], ["Ga", 0.1674, 0.1658, 0.0546], ["Ga", 0.3339, 0.4976, 0.0562], ["Ga", 0.5012, 0.8359, 0.057], ["Ga", 0.4985, 0.3317, 0.0546], ["Ga", 0.6675, 0.6642, 0.0556], ["Ga", 0.8338, 0.0005, 0.0556], ["Ga", 0.667, 0.1671, 0.0559], ["Ga", 0.8334, 0.5006, 0.0555], ["Ga", 0.9999, 0.8335, 0.0544], ["Ga", 0.0013, 0.3336, 0.0559], ["N", 0.0, 0.5, 0.0694], ["N", 0.1667, 0.8333, 0.0694], ["N", 0.0, 0.0, 0.0694], ["N", 0.1667, 0.3333, 0.0694], ["N", 0.3333, 0.6667, 0.0694], ["N", 0.3333, 0.1667, 0.0694], ["N", 0.5, 0.5, 0.0694], ["N", 0.6667, 0.8333, 0.0694], ["N", 0.5, 0.0, 0.0694], ["N", 0.6667, 0.3333, 0.0694], ["N", 0.8333, 0.6667, 0.0694], ["N", 0.8333, 0.1667, 0.0694], ["Ga", 0.0, 0.5, 0.1114], ["Ga", 0.1667, 0.8333, 0.1114], ["Ga", 0.0, 0.0, 0.1114], ["Ga", 0.1667, 0.3333, 0.1114], ["Ga", 0.3333, 0.6667, 0.1114], ["Ga", 0.3333, 0.1667, 0.1114], ["Ga", 0.5, 0.5, 0.1114], ["Ga", 0.6667, 0.8333, 0.1114], ["Ga", 0.5, 0.0, 0.1114], ["Ga", 0.6667, 0.3333, 0.1114], ["Ga", 0.8333, 0.6667, 0.1114], ["Ga", 0.8333, 0.1667, 0.1114], ["N", 0.1667, 0.6667, 0.1252], ["N", 0.3333, 1.0, 0.1252], ["N", 0.1667, 0.1667, 0.1252], ["N", 0.3333, 0.5, 0.1252], ["N", 0.5, 0.8333, 0.1252], ["N", 0.5, 0.3333, 0.1252], ["N", 0.6667, 0.6667, 0.1252], ["N", 0.8333, 1.0, 0.1252], ["N", 0.6667, 0.1667, 0.1252], ["N", 0.8333, 0.5, 0.1252], ["N", 0.0, 0.8333, 0.1252], ["N", 1.0, 0.3333, 0.1252], ["Ga", 0.1667, 0.6667, 0.1672], ["Ga", 0.3333, 1.0, 0.1672], ["Ga", 0.1667, 0.1667, 0.1672], ["Ga", 0.3333, 0.5, 0.1672], ["Ga", 0.5, 0.8333, 0.1672], ["Ga", 0.5, 0.3333, 0.1672], ["Ga", 0.6667, 0.6667, 0.1672], ["Ga", 0.8333, 1.0, 0.1672], ["Ga", 0.6667, 0.1667, 0.1672], ["Ga", 0.8333, 0.5, 0.1672], ["Ga", 0.0, 0.8333, 0.1672], ["Ga", 1.0, 0.3333, 0.1672], ["N", 0.0, 0.5, 0.1809], ["N", 0.1667, 0.8333, 0.1809], ["N", 0.0, 0.0, 0.1809], ["N", 0.1667, 0.3333, 0.1809], ["N", 0.3333, 0.6667, 0.1809], ["N", 0.3333, 0.1667, 0.1809], ["N", 0.5, 0.5, 0.1809], ["N", 0.6667, 0.8333, 0.1809], ["N", 0.5, 0.0, 0.1809], ["N", 0.6667, 0.3333, 0.1809], ["N", 0.8333, 0.6667, 0.1809], ["N", 0.8333, 0.1667, 0.1809], ["Ga", 0.0, 0.5, 0.2229], ["Ga", 0.1667, 0.8333, 0.2229], ["Ga", 0.0, 0.0, 0.2229], ["Ga", 0.1667, 0.3333, 0.2229], ["Ga", 0.3333, 0.6667, 0.2229], ["Ga", 0.3333, 0.1667, 0.2229], ["Ga", 0.5, 0.5, 0.2229], ["Ga", 0.6667, 0.8333, 0.2229], ["Ga", 0.5, 0.0, 0.2229], ["Ga", 0.6667, 0.3333, 0.2229], ["Ga", 0.8333, 0.6667, 0.2229], ["Ga", 0.8333, 0.1667, 0.2229], ["N", 0.1667, 0.6667, 0.2366], ["N", 0.3333, 1.0, 0.2366], ["N", 0.1667, 0.1667, 0.2366], ["N", 0.3333, 0.5, 0.2366], ["N", 0.5, 0.8333, 0.2366], ["N", 0.5, 0.3333, 0.2366], ["N", 0.6667, 0.6667, 0.2366], ["N", 0.8333, 1.0, 0.2366], ["N", 0.6667, 0.1667, 0.2366], ["N", 0.8333, 0.5, 0.2366], ["N", 0.0, 0.8333, 0.2366], ["N", 1.0, 0.3333, 0.2366], ["H", 0.3333, 1.0, 0.2585], ["H", 0.1667, 0.1667, 0.2585], ["H", 0.3333, 0.5, 0.2585], ["H", 0.5, 0.8333, 0.2585], ["H", 0.6667, 0.6667, 0.2585], ["H", 0.6667, 0.1667, 0.2585], ["H", 0.8333, 0.5, 0.2585], ["H", 0.0, 0.8333, 0.2585], ["H", 1.0, 0.3333, 0.2585], ["Dy", 0.0075, 0.1606, 0.6714], ["Mg", 0.0923, 0.2455, 0.779], ["Mg", 0.9987, 0.9059, 0.8255], ["O", 0.3911, 0.1613, 0.7482], ["Dy", 0.3146, 0.3052, 0.9283], ["O", 0.84, 0.8891, 0.8492], ["Mg", 0.4813, 0.6712, 0.7026], ["Dy", 0.5034, 0.225, 0.863], ["Dy", 0.404, 0.9434, 0.7438], ["Mg", 0.6333, 0.8524, 0.7747], ["O", 0.9574, 0.9874, 0.9597], ["O", 0.0468, 0.0961, 0.8068], ["O", 0.5095, 0.3384, 0.6985], ["O", 0.4702, 0.7497, 0.8549], ["O", 0.9157, 0.2539, 0.7757], ["O", 0.2463, 0.4704, 0.8468], ["Dy", 0.0273, 0.9389, 0.7548], ["O", 0.4223, 0.0019, 0.8802], ["O", 0.8195, 0.5216, 0.9015], ["O", 0.026, 0.4999, 0.9626], ["O", 0.8509, 0.1892, 0.9617], ["O", 0.4744, 0.4886, 0.6414], ["O", 0.8226, 0.1641, 0.6453], ["O", 0.3006, 0.3672, 0.775], ["Mg", 0.9458, 0.4325, 0.7616], ["O", 0.9269, 0.5067, 0.7973], ["Dy", 0.1269, 0.709, 0.7904], ["O", 0.6385, 0.1205, 0.7537], ["Dy", 0.1652, 0.8509, 0.8684], ["O", 0.9831, 0.3043, 0.7024], ["O", 0.6206, 0.7887, 0.9656], ["O", 0.4777, 0.7669, 0.6681], ["O", 0.5005, 0.4968, 0.9589], ["Dy", 0.6351, 0.9913, 0.6737], ["Dy", 0.2979, 0.2838, 0.7264], ["O", 0.5381, 0.664, 0.7928], ["Dy", 0.1732, 0.2482, 0.8484], ["O", 0.9599, 0.7882, 0.7905], ["Dy", 0.7095, 0.2178, 0.801], ["O", 0.9545, 0.7169, 0.8455], ["Mg", 0.0303, 0.347, 0.9435], ["Dy", 0.3592, 0.9306, 0.9286], ["O", 0.6679, 0.1878, 0.6947], ["Dy", 0.6307, 0.3008, 0.7337], ["O", 0.0026, 0.5029, 0.642], ["O", 0.4754, 0.1087, 0.8141], ["O", 0.1266, 0.6417, 0.6954], ["Dy", 0.4655, 0.1537, 0.6709], ["O", 0.5359, 0.0136, 0.9602], ["O", 0.366, 0.799, 0.7823], ["Dy", 0.6575, 0.4682, 0.9339], ["Dy", 0.4697, 0.5636, 0.8339], ["Dy", 0.6029, 0.9162, 0.8841], ["O", 0.6444, 0.6548, 0.7008], ["Dy", 0.8685, 0.3029, 0.8784], ["O", 0.6552, 0.5556, 0.8448], ["Dy", 0.8629, 0.3691, 0.6743], ["O", 0.8139, 0.9945, 0.6952], ["O", 0.4911, 0.0018, 0.6411], ["O", 0.1826, 0.3374, 0.9603], ["O", 0.4683, 0.8082, 0.9183], ["O", 0.3215, 0.4981, 0.7178], ["Dy", 0.7936, 0.5852, 0.8083], ["O", 0.3454, 0.1792, 0.6383], ["Dy", 0.6396, 0.5207, 0.6689], ["Dy", 0.3581, 0.5977, 0.7628], ["O", 0.3918, 0.313, 0.8364], ["O", 0.6828, 0.3378, 0.9621], ["Dy", 0.2764, 0.5936, 0.8857], ["O", 0.6751, 0.9976, 0.8081], ["Mg", 0.4944, 0.658, 0.9376], ["O", 0.7361, 0.1289, 0.9079], ["O", 0.1513, 0.2169, 0.8962], ["O", 0.3932, 0.9548, 0.6963], ["Dy", 0.7619, 0.9711, 0.9445], ["O", 0.2051, 0.7404, 0.9029], ["O", 0.6383, 0.3727, 0.7816], ["O", 0.1512, 0.3202, 0.6405], ["O", 0.0072, 0.8377, 0.9044], ["O", 0.0485, 0.4447, 0.9058], ["O", 0.1632, 0.8235, 0.9578], ["Mg", 0.1399, 0.4904, 0.7141], ["O", 0.853, 0.6616, 0.9579], ["Mg", 0.6863, 0.1879, 0.9441], ["O", 0.6672, 0.3439, 0.6454], ["Dy", 0.9742, 0.0122, 0.8872], ["O", 0.7124, 0.2791, 0.8474], ["Dy", 0.2899, 0.7793, 0.6677], ["O", 0.8102, 0.9178, 0.7536], ["O", 0.8562, 0.4682, 0.7262], ["Dy", 0.4181, 0.2523, 0.7923], ["Mg", 0.0043, 0.8545, 0.9461], ["O", 0.9795, 0.9891, 0.6412], ["O", 0.136, 0.0238, 0.8562], ["O", 0.5057, 0.7938, 0.7365], ["O", 0.1668, 0.8419, 0.6409], ["Dy", 0.0137, 0.6148, 0.927], ["Dy", 0.8449, 0.1245, 0.7362], ["O", 0.2253, 0.7844, 0.8312], ["Mg", 0.7802, 0.8247, 0.7161], ["O", 0.9347, 0.1737, 0.857], ["Dy", 0.4448, 0.8954, 0.8229], ["O", 0.1654, 0.8393, 0.7507], ["Mg", 0.3102, 0.3167, 0.6559], ["O", 0.2056, 0.1847, 0.6867], ["O", 0.9573, 0.815, 0.7123], ["O", 0.8267, 0.671, 0.643], ["O", 0.3972, 0.5228, 0.9077], ["O", 0.5017, 0.306, 0.9057], ["O", 0.0749, 0.1518, 0.7422], ["Dy", 0.8026, 0.6903, 0.8761], ["O", 0.7525, 0.8623, 0.905], ["Dy", 0.9999, 0.8378, 0.6652], ["Mg", 0.8555, 0.0412, 0.8246], ["Mg", 0.0253, 0.6797, 0.7242], ["O", 0.1402, 0.5557, 0.755], ["O", 0.3229, 0.14, 0.9564]]}, "definitions": "The barrier for holes is the channel's valence edge less the insulator's, and that for electrons is the insulator's conduction edge less the channel's. By our own rule, the glass's valence edge passes over one filled level for every 20 anions, which in oxides usually puts it 0.2 to 0.7 eV under the highest, and with nitrogen can put it further. Its conduction edge passes over up to as many empty levels that are spread over fewer than ten atoms.", "run_times": ["r²SCAN and HSE06 on the channel's crystal in our DFT code (4 atoms): 11 s on 16 vCPUs (Intel Xeon).", "melt, quench and vibrations of the glass with PET-MAD, 6 runs (101 atoms): 882 to 2,712 s each on 4 vCPUs (AMD EPYC, Intel Xeon).", "r²SCAN relaxation of the glass in our DFT code, 6 runs (101 atoms): 106 to 504 s each on 16 vCPUs (AMD EPYC, Intel Xeon).", "levels of the glass in our DFT code, once with HSE06 and twice with dielectric-dependent PBE0, 6 runs (101 atoms): 203 to 520 s each on 16 vCPUs (AMD EPYC, Intel Xeon).", "melt and quench of the insulator on the channel with PET-MAD, 10 runs (285 atoms): 888 to 1,859 s each on 16 vCPUs (AMD EPYC, Intel Xeon).", "r²SCAN relaxation of the stack in our DFT code, 10 runs (375 atoms): 327 to 2,000 s each on 16 vCPUs (AMD EPYC, Intel Xeon)."]}